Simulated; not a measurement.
{"formula": "RhInGa3", "space_group": "P1", "property": "electric field gradients and quadrupole couplings", "method": {"name": "r²SCAN", "program": "dft", "known_error": "In our tests on 74 crystals, 83 quadrupole couplings of various elements lay typically 10% from the measured ones, and within 25% four times in five, though small ones can be far off."}, "notes": ["The gradients are for atoms at rest. Vzz is the tensor's principal value of largest size. A coupling is the size of eQVzz/h, for the isotope's tabulated quadrupole moment Q (Stone, IAEA, INDC(NDS)-0833, 2021). A site's number counts its element's sites in the structure's order.", "Spin–orbit coupling is left out, which can move the gradients at and beside In. In our tests it moved some heavy elements' by next to nothing, and Bi's in Bi₂Se₃ by over half."], "caution": "Some of these results are doubtful; see the notes after them.", "structure": {"cell": {"a": 5.785, "b": 6.38, "c": 6.683, "alpha": 116.09, "beta": 90.83, "gamma": 115.36}, "sites": [["Rh", "1a", 0, 0, 0], ["Rh", "1a", 0.1441, 0.2821, 0.5037], ["In", "1a", 0.3588, 0.118, 0.738], ["In", "1a", 0.5042, 0.4248, 0.2612], ["Ga", "1a", 0.0495, 0.6182, 0.7666], ["Ga", "1a", 0.2005, 0.8709, 0.2434], ["Ga", "1a", 0.5643, 0.6539, 0.7641], ["Ga", "1a", 0.681, 0.9233, 0.2533], ["Ga", "1a", 0.8402, 0.1203, 0.7352], ["Ga", "1a", 0.9866, 0.4313, 0.2542]], "relaxed_in": "r²SCAN", "starting_structure": "a calculated one from the Alexandria database"}, "values": {"sites": {"Rh1": {"Vzz_1e21_V_per_m2": -2.96, "asymmetry": 0.7}, "Rh2": {"Vzz_1e21_V_per_m2": -2.48, "asymmetry": 0.16}, "In1": {"Vzz_1e21_V_per_m2": 19.6, "asymmetry": 0.2, "isotope": "115In", "quadrupole_coupling_size_MHz": 366, "highest_NQR_line_MHz": 60.7}, "In2": {"Vzz_1e21_V_per_m2": -13.8, "asymmetry": 0.96, "isotope": "115In", "quadrupole_coupling_size_MHz": 258, "highest_NQR_line_MHz": 39.6}, "Ga1": {"Vzz_1e21_V_per_m2": -19.9, "asymmetry": 0.2, "Vzz_axis": "towards a neighbouring Rh", "isotope": "69Ga", "quadrupole_coupling_size_MHz": 82.4, "highest_NQR_line_MHz": 41.5}, "Ga2": {"Vzz_1e21_V_per_m2": -6.51, "asymmetry": 0.81, "Vzz_axis": "at 28° to its shortest bond (to Rh)", "isotope": "69Ga", "quadrupole_coupling_size_MHz": 26.9, "highest_NQR_line_MHz": 14.8}, "Ga3": {"Vzz_1e21_V_per_m2": -19.2, "asymmetry": 0.17, "Vzz_axis": "towards a neighbouring Rh", "isotope": "69Ga", "quadrupole_coupling_size_MHz": 79.3, "highest_NQR_line_MHz": 39.9}, "Ga4": {"Vzz_1e21_V_per_m2": 8.49, "asymmetry": 0.96, "Vzz_axis": "at 80° to its shortest bond (to Rh)", "isotope": "69Ga", "quadrupole_coupling_size_MHz": 35.1, "highest_NQR_line_MHz": 20.1}, "Ga5": {"Vzz_1e21_V_per_m2": 13.5, "asymmetry": 0.51, "Vzz_axis": "at 87° to its shortest bond (to Rh)", "isotope": "69Ga", "quadrupole_coupling_size_MHz": 55.9, "highest_NQR_line_MHz": 29.1}, "Ga6": {"Vzz_1e21_V_per_m2": -9.75, "asymmetry": 0.44, "Vzz_axis": "at 35° to its shortest bond (to Rh)", "isotope": "69Ga", "quadrupole_coupling_size_MHz": 40.3, "highest_NQR_line_MHz": 20.8}}}, "ground_state": {"method": "r²SCAN", "program": "dft", "energy_above_hull_meV_per_atom": 60, "magnetic_order": "none"}, "notes_on_the_results": {"notes": ["By Löwdin's projections, Ga1's p orbital along the axis of Vzz holds 0.82 electrons, and the two across it 0.52 each on average; Ga3's p orbital along the axis of Vzz holds 0.82 electrons, and the two across it 0.53 each on average; Ga5's p orbital along the axis of Vzz holds 0.49 electrons, and the two across it 0.75 each on average. These counts move charge from anions to cations, so they compare only between sites with like neighbours, and to about 0.03 electron. In our tests such counts followed large changes of a gradient, but not always those of about 10%.", "At Rh1, Rh2, In1 and In2, a coarser mesh of k-points may change the gradient by up to a quarter, or by 0.04 × 10²¹ V/m² where it is small.", "Where the asymmetry is near 1, Vzz's sign and axis say little."]}, "run_times": {"this_property": ["r²SCAN single point with electric field gradients, 2 runs (10 atoms): 97 s (2,184 k-points) and 2.2 min (990 k-points) on 16 vCPUs.", "r²SCAN single point (10 atoms, 504 k-points): 89 s on 16 vCPUs (Intel Xeon).", "Together these used 85 vCPU-minutes."]}}